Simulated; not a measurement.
{"formula": "Zr3Ni2AuAl3", "space_group": "P-62m", "property": "plasma frequency and Fermi velocity", "method": {"name": "r²SCAN", "program": "The DFT code and BoltzTraP2 26.3.1", "known_error": "In our tests on 28 metals, its plasma frequencies missed the measured ones by 13% in the median and were mostly too high, most of all in the magnets Fe and FeSn, at 1.7 and 2.6 times the measured."}, "notes": ["BoltzTraP2 interpolated the bands from 126 irreducible k-points. The sums over the Fermi surface are at 300 K, without spin–orbit coupling. The plasma frequency is Drude's, unscreened. All electrons are taken to have one mean free path λ, which isn't calculated. Correlations that make electrons heavier are left out."], "values": {"plasma_frequency_eV": 2.63, "rms_fermi_velocity_1e5_m_per_s": 3.07, "resistivity_times_mean_free_path_1e-16_ohm_m2": 23.3, "lowest_plasma_frequency_eV": 2.07, "highest_plasma_frequency_eV": 3.48, "resistivity_times_mean_free_path_along_best_axis_1e-16_ohm_m2": 12.2, "resistivity_times_mean_free_path_along_worst_axis_1e-16_ohm_m2": 42.4}, "structure": {"cell": {"a": 6.659, "c": 3.94}, "sites": [["Zr", "3f", 0.4265, 0, 0], ["Ni", "2d", "1/3", "2/3", 0.5], ["Au", "1a", 0, 0, 0], ["Al", "3g", 0.7414, 0, 0.5]], "relaxed_in": "r²SCAN", "starting_structure": "a calculated one from the Open Quantum Materials Database"}, "ground_state": {"method": "r²SCAN", "program": "dft", "energy_above_hull_meV_per_atom": 61, "magnetic_order": "none"}, "notes_on_the_results": {"notes": ["The plasma frequency is 2.07 eV in the ab plane and 3.48 along c, with a root mean square of 2.63. On their own k-mesh, these sums have 0.47 states per eV and atom at the Fermi level.", "The resistivity times λ is 42.4 × 10⁻¹⁶ Ω m² in the ab plane and 12.2 along c, with a harmonic mean of 23.3."]}, "run_times": {"this_property": ["r²SCAN single point with band energies, 2 runs (9 atoms, 360 k-points): 17 s (bands at 56 k-points) and 25 s (bands at 126 k-points) on 4 vCPUs (AMD EPYC).", "r²SCAN single point with band energies (9 atoms, 360 k-points, bands at 320 k-points): 13 s on 16 vCPUs (AMD EPYC).", "BoltzTraP2, band interpolation and Boltzmann transport, 2 runs (9 atoms, 5 bands): 3 s (56 irreducible k-points) and 3 s (126 irreducible k-points) on 4 vCPUs (AMD EPYC).", "Together these used 6.7 vCPU-minutes."]}}